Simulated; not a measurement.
{"material": "amorphous Hf₉₁La₉ oxide", "family": "amorphous high-κ oxides", "design": {"base": "Hf", "second": "La", "second_percent": 9, "third": null, "third_percent": 0, "fourth": null, "fourth_percent": 0, "nitrogen": 0}, "nominal_atomic_percent": {"Hf": 30.8, "La": 3.05, "O": 66.16}, "method": "One cell of this glass, which learned potentials quenched from the melt and DFT then relaxed. One cell's values scatter about the glass's. Springs kept the hot anions from pairing. So fast a quench leaves more disorder than a real glass has, and the composition may really crystallise or unmix. VASP then calculated the cells in r²SCAN+rVV10 at one k-point, without spin. A cell counts as relaxed if no force is over 0.15 eV/Å. A learned potential proposes how the ions follow a strain or a field, and directions in which it slides are pinned. That can leave one cell's modulus a fifth too high. The moduli are Voigt's averages, an upper bound. Neighbours are counted within 1.32 times the cation's usual distance to its three nearest anions, and their means are over the cations. The mean bond length averages each kind of bond's median. The formation energy is from the elements' crystals and molecules, whose runs had their own cutoff and k-meshes, with no correction. The electrons' responses are plain r²SCAN's. The spectrum is of independent electrons on a finer mesh, with the empty bands raised by HSE06's shift. Tauc's line is fitted where α is 30,000 to 200,000 per cm, and no gap is given where it ends well below the cells' lowest transitions. The index is at 633 nm, from ε∞ in a finite field, with that spectrum's dispersion.", "check_against_measurements": {"summary": "Against measurements on dense films and bulk glasses of oxides and oxynitrides, this method's mean error, and its root-mean-square error in a change, were: density 1% low and 5% (45 cases); Young's modulus 18% low and 21% (29 cases); index 1% high and 3% (34 cases); dielectric constant κ 3% low and 37% (76 cases); Tauc gap 13% low and 23% (31 cases, and 1 with no value). Over amorphous materials of all sorts, they were 1% high and 2% for 50 bond lengths, and 1% high and 13% for 53 coordination numbers. No formation energy or thermal conductivity was compared.", "properties": {"density": {"bar": "met", "least_change_taken_as_resolved": "12%"}, "Young's modulus": {"bar": "missed, with an error in a change of 21% (23% among films), against a bar of 11% and 64% for predicting no change", "least_change_taken_as_resolved": "26%"}, "refractive index": {"bar": "missed, with an error in a change of 4.1% among films, against a bar of 3.5% and 19% for predicting no change", "least_change_taken_as_resolved": "7%"}, "dielectric constant κ": {"bar": "missed, with an error in a change of 37% (45% among films), against a bar of 15% and 90% for predicting no change", "least_change_taken_as_resolved": "57%"}, "Tauc gap": {"bar": "missed, with an error in a change of 23%, against a bar of 9% and 39% for predicting no change", "least_change_taken_as_resolved": "26%"}, "mean bond length": {"bar": "missed, with an error in a change of 2.7% among films, against a bar of 2% and 22% for predicting no change", "least_change_taken_as_resolved": "4%"}, "mean coordination number": {"bar": "missed, with an error in a change of 13% (15% among films), against a bar of 10% and 69% for predicting no change", "least_change_taken_as_resolved": "17%"}}}, "atoms_in_the_cell": {"Hf": 30, "La": 4, "O": 66}, "density_g_per_cm3": 9.021, "youngs_modulus_gpa": 143.517, "mean_coordination": 6.618, "mean_bond_length_angstrom": 2.161, "formation_energy_ev_per_atom": -3.762, "bulk_modulus_gpa": 139.341, "shear_modulus_gpa": 54.021, "failures": [], "structure_from_the_learned_potential": {"cubic_cell_side_angstrom": 10.888, "positions_angstrom": {"Hf": [[8.521, 9.661, 2.267], [1.085, 8.521, 6.377], [2.618, 10.728, 3.41], [2.797, 3.029, 4.645], [7.98, 6.174, 2.416], [9.562, 3.902, 10.709], [0.442, 8.04, 3.161], [10.734, 0.36, 5.191], [8.995, 2.78, 7.319], [6.465, 0.198, 7.44], [4.128, 8.809, 1.384], [9.104, 9.368, 8.274], [7.036, 0.877, 0.239], [8.266, 8.59, 5.13], [2.143, 7.951, 9.245], [9.515, 6.205, 8.269], [1.383, 5.81, 0.577], [6.12, 2.947, 5.583], [6.451, 3.446, 9.28], [3.092, 0.589, 6.683], [0.941, 2.343, 1.619], [4.469, 3.374, 1.829], [5.161, 8.875, 4.617], [1.031, 9.999, 0.554], [7.058, 8.438, 10.462], [5.923, 0.742, 3.314], [4.411, 5.706, 10.269], [0.439, 0.856, 8.691], [5.221, 5.931, 4.023], [8.612, 2.667, 3.281]], "La": [[3.686, 0.893, 10.188], [1.405, 4.084, 8.163], [6.023, 6.741, 7.224], [0.013, 4.894, 4.593]], "O": [[0.914, 1.062, 10.725], [4.504, 10.836, 7.873], [1.004, 0.449, 2.341], [10.122, 4.622, 6.99], [2.261, 1.76, 8.321], [3.71, 7.709, 10.634], [4.67, 7.615, 2.939], [1.035, 9.631, 4.502], [5.963, 1.368, 9.468], [6.45, 2.75, 3.548], [8.239, 2.911, 5.442], [6.195, 5.31, 2.365], [10.303, 2.646, 9.047], [8.498, 0.534, 7.783], [5.928, 4.91, 5.705], [9.783, 2.742, 1.549], [0.643, 7.114, 5.014], [4.526, 7.206, 5.528], [7.784, 0.842, 2.304], [6.885, 9.645, 3.645], [8.871, 4.652, 3.446], [6.004, 6.885, 9.786], [6.531, 9.214, 6.198], [1.25, 10.544, 7.032], [10.217, 1.934, 4.08], [4.099, 2.367, 6.135], [2.704, 8.036, 7.345], [5.341, 3.953, 0.049], [1.423, 3.465, 3.221], [5.076, 4.767, 8.529], [8.425, 7.318, 6.839], [0.177, 7.628, 8.006], [10.614, 1.687, 6.778], [0.991, 7.789, 0.027], [2.511, 5.799, 9.45], [3.588, 10.046, 5.268], [9.249, 10.245, 4.158], [6.924, 7.107, 4.413], [6.15, 0.806, 5.394], [9.883, 9.441, 6.377], [5.605, 9.786, 0.308], [10.696, 5.441, 9.664], [1.845, 4.213, 5.933], [2.937, 2.535, 0.954], [1.868, 1.174, 4.938], [0.736, 3.936, 0.333], [6.812, 2.497, 7.466], [3.297, 5.258, 1.079], [0.638, 6.198, 2.399], [8.703, 5.395, 0.76], [8.18, 4.484, 8.75], [7.056, 9.533, 8.697], [3.017, 10.518, 1.072], [3.908, 1.658, 3.372], [4.058, 4.291, 3.68], [2.152, 9.91, 9.61], [9.231, 7.706, 3.477], [10.416, 9.251, 1.742], [8.237, 10.175, 0.271], [7.873, 2.637, 10.621], [4.568, 10.122, 2.998], [10.44, 10.114, 9.485], [5.479, 1.54, 1.333], [2.186, 8.753, 2.373], [7.542, 7.978, 1.481], [8.728, 7.709, 9.474]]}}, "structure_relaxed_by_dft": {"cubic_cell_side_angstrom": 10.864, "positions_angstrom": {"Hf": [[8.504, 9.632, 2.256], [1.071, 8.515, 6.354], [2.593, 10.669, 3.4], [2.789, 3.0, 4.619], [7.959, 6.158, 2.422], [9.542, 3.878, 10.689], [0.472, 8.005, 3.15], [10.7, 0.38, 5.18], [8.971, 2.784, 7.298], [6.46, 0.182, 7.42], [4.115, 8.758, 1.4], [9.101, 9.313, 8.257], [7.021, 0.862, 0.22], [8.255, 8.586, 5.111], [2.131, 7.968, 9.217], [9.479, 6.185, 8.272], [1.366, 5.804, 0.56], [6.108, 2.925, 5.57], [6.421, 3.439, 9.254], [3.093, 0.589, 6.67], [0.965, 2.346, 1.606], [4.513, 3.383, 1.839], [5.146, 8.852, 4.609], [0.942, 10.017, 0.489], [7.035, 8.417, 10.441], [5.896, 0.728, 3.29], [4.389, 5.696, 10.242], [0.442, 0.866, 8.649], [5.221, 5.904, 4.031], [8.586, 2.645, 3.261]], "La": [[3.677, 0.869, 10.2], [1.4, 4.088, 8.143], [6.017, 6.727, 7.214], [0.01, 4.869, 4.579]], "O": [[0.905, 1.106, 10.682], [4.507, 10.809, 7.855], [0.997, 0.447, 2.319], [10.1, 4.631, 6.975], [2.265, 1.773, 8.295], [3.714, 7.716, 10.582], [4.721, 7.581, 2.932], [0.996, 9.621, 4.495], [5.938, 1.366, 9.437], [6.416, 2.742, 3.524], [8.222, 2.879, 5.417], [6.178, 5.27, 2.357], [10.273, 2.666, 9.021], [8.498, 0.525, 7.77], [5.946, 4.888, 5.704], [9.766, 2.736, 1.539], [0.64, 7.094, 5.008], [4.513, 7.178, 5.517], [7.767, 0.826, 2.282], [6.868, 9.604, 3.626], [8.842, 4.628, 3.436], [5.987, 6.863, 9.76], [6.513, 9.189, 6.188], [1.236, 10.535, 7.003], [10.21, 1.967, 4.065], [4.11, 2.345, 6.105], [2.698, 8.02, 7.323], [5.343, 3.958, 0.05], [1.429, 3.47, 3.209], [5.028, 4.747, 8.507], [8.43, 7.353, 6.867], [0.16, 7.669, 8.019], [10.593, 1.708, 6.764], [1.015, 7.822, 0.061], [2.483, 5.813, 9.436], [3.566, 10.014, 5.259], [9.207, 10.253, 4.148], [6.931, 7.073, 4.43], [6.146, 0.786, 5.361], [9.864, 9.437, 6.354], [5.594, 9.788, 0.317], [10.676, 5.461, 9.669], [1.843, 4.173, 5.918], [2.959, 2.532, 0.965], [1.858, 1.164, 4.932], [0.747, 3.924, 0.315], [6.806, 2.477, 7.447], [3.283, 5.27, 1.081], [0.604, 6.167, 2.378], [8.669, 5.37, 0.764], [8.137, 4.504, 8.714], [7.047, 9.503, 8.679], [2.94, 10.4, 1.057], [3.899, 1.628, 3.365], [4.06, 4.272, 3.686], [2.117, 9.936, 9.537], [9.212, 7.697, 3.472], [10.405, 9.233, 1.759], [8.235, 10.14, 0.258], [7.853, 2.626, 10.576], [4.554, 10.088, 2.983], [10.421, 10.102, 9.486], [5.474, 1.547, 1.319], [2.278, 8.66, 2.529], [7.508, 7.952, 1.482], [8.703, 7.682, 9.487]]}}, "run_times": ["melt and quench on the learned potential PET-MAD-S 1.6 (with VASP's single points, to correct its pressure), 4 runs (98 to 103 atoms): 4,750 to 7,299 s each on 4 vCPUs (AMD EPYC, Intel Xeon).", "r²SCAN+rVV10 relaxation in VASP, 6 runs (98 to 103 atoms): 359 to 876 s each on 16 vCPUs (AMD EPYC, Intel Xeon).", "r²SCAN response to a field in VASP, 4 runs (98 to 103 atoms): 1,762 to 3,526 s each on 16 vCPUs (AMD EPYC).", "r²SCAN+rVV10 force constants in VASP, 4 runs (98 to 103 atoms): 823 to 1,433 s each on 16 vCPUs (AMD EPYC).", "r²SCAN+rVV10 elastic constants in VASP, 6 runs (98 to 103 atoms): 1,041 to 3,872 s each on 16 vCPUs (AMD EPYC, Intel Xeon).", "HSE06 levels in VASP, 4 runs (98 to 103 atoms): 234 to 376 s each on 16 vCPUs (AMD EPYC, Intel Xeon).", "r²SCAN optical spectrum in VASP, 4 runs (98 to 103 atoms): 784 to 1,416 s each on 16 vCPUs (AMD EPYC, Intel Xeon).", "melt and quench on the learned potential PET-MAD-S 1.6, 2 runs (100 atoms): 3,372 to 4,502 s each on 4 vCPUs (Intel Xeon)."]}